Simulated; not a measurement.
{"title": "On α-AlF₃(11-20), SiCl₄ hands one Cl to one Al atom, and leaves with one of the surface's halogen atoms", "sort": "barrier of a ligand exchange", "process": "A model of a step in thermal atomic layer etching. Materials and reagents are varied systematically, so this pair needn't be a known or workable etch.", "equation": "F* + SiCl₄ → Cl* + SiFCl₃", "notation": "A star marks what is bound to the surface. Each gas is the one written molecule, though some would condense or form dimers, as those of Al and Ga do strongly.", "surface": "α-AlF₃(11-20). The reacting atom is one of the top Al atoms, chosen for its low coordination. It starts with 5 F as neighbours, of which 1 F is terminal. Only paths that hand the ligand to that atom were searched.", "series": [{"series": "On fluorides and fluorinated surfaces, SiCl₄ hands one Cl to a metal atom, and leaves with one of the surface's halogen atoms", "what_changes": "the surface", "here": "α-AlF₃(11-20)"}, {"series": "On surfaces of AlF₃, SiCl₄ hands one Cl to a metal atom, and leaves with one of the surface's halogen atoms", "what_changes": "the face or the site", "here": "α-AlF₃(11-20)"}, {"series": "On α-AlF₃(11-20), a reagent hands one Cl to one Al atom, and leaves with one of the surface's halogen atoms", "what_changes": "the reagent", "here": "SiCl₄"}, {"series": "On α-AlF₃(11-20), MCl₄ hands one Cl to one Al atom, and leaves with one of the surface's halogen atoms", "what_changes": "the central atom M", "here": "Si"}, {"series": "On α-AlF₃(11-20), a compound of Si hands one Cl to one Al atom, and leaves with one of the surface's halogen atoms", "what_changes": "the ligands that stay", "here": "SiCl₄"}, {"series": "On α-AlF₃(11-20), SiL₄ hands one L to one Al atom, and leaves with one of the surface's halogen atoms", "what_changes": "the ligand L", "here": "Cl"}], "method": {"slab": "The slab was cut from the crystal, at r²SCAN+rVV10's lattice, as a stoichiometric and nonpolar one whose ending the learned potential PET-MAD chose. Both its sides were relaxed in r²SCAN+rVV10 before its lowest atoms were held. For this record DFT relaxed all but the 20 held atoms of the slab's 128 (Al₃₂F₉₆), in a periodic cell of 11.85 by 12.49 Å at 69° (1.39 nm²) that is 27.5 Å high.", "dft": "Plane-wave PAW DFT, with a cutoff of 570 eV (around which the plane waves fade out), the Γ point alone, Gaussian smearing of 0.02 eV and a dipole correction. Each gas is one molecule in a box, at the same cutoff. Structures were converged on r²SCAN+rVV10's own forces, to 0.03 eV/Å unless a doubt says otherwise, by our optimiser, in which a learned potential only chooses the next point. Each energy is then a single point with a search for lower electronic states, magnetic ones included. The values in HSE06-D3(BJ), rev-vdW-DF2, RPBE and ωB97M-V are such single points on r²SCAN+rVV10's structures, and not those methods' own minima or saddles. RPBE has no dispersion term, so can put a state that dispersion binds, as it does a large adsorbed molecule, far too high.", "search": "Paths were searched with the potential PET-MAD (PET-MAD-S 1.6, learned from r²SCAN without spin), with D3(BJ) added. From 60 choices of reacting atoms it relaxed 220 poses with the bonds half made, tried to climb from 37 of them to saddles, and drove the bonds from 20 other starts, and found 40 paths, repeats included. The choices were of these sorts: Si goes to a terminal F of the same Al atom; Si goes to a terminal F that isn't bonded to that Al atom; Si goes to a bridging F of the same Al atom; Si goes to a bridging F that isn't bonded to that Al atom. 6 of the lowest paths were then tried in DFT. The record gives one that runs downhill from the gas if there is one, and otherwise the lowest, preferring those without side reactions. Each saddle has a negative curvature in DFT, and was followed down on both sides. A lower path, or another reaction altogether, may exist. Any barrier between the gas and the path's start wasn't searched for in DFT. Where a path's products lie above its saddle, it was ranked mostly by their energy in the potential. The potential also searched for deeper bound states, from about 30 starts in which the ligand had already passed.", "zero_point_terms": "They are harmonic, from the vibrations of 11 atoms at and around the reacting bonds, with all the others held.", "warnings": "The optimiser's points go through the program's interface for dynamics, which can warn of a trajectory's energy whenever the search jumps to an unrelated structure. A real change of electronic state at a given structure shows against its single point, and is then listed as a doubt."}, "known_errors": ["This sort missed our check against the temperatures at which chlorosilanes begin to exchange Cl for F on fluoride powders, which tests only an order. Over 14 cases, the path's highest point over the free reagent in r²SCAN+rVV10 put 16 of 22 like pairs (73%) in the measured order, where the mark was 75% and chance gives 50%. No other reagent or sort of surface was tested. Si(CH₃)₄, which doesn't react, lay above SiCl₄ on 5 of the 5 fluorides that have both values, where the mark was 5 of 6. No single step's measured barrier was found.", "A search with twice the effort and another seed led DFT to a highest saddle or a product over 0.1 eV lower in 8 of 28 repeated cases (by up to 1.19 eV), and to another sort of outcome in 3. On bare oxides alone, it found a lower one in 4 of 7. A finer k-mesh changed 14 cases' energies by 0.003 eV on average (0.4% of their mean size), and by at most 0.01.", "Molecules and crystals passed our check of the changes between like cases, against measured or tabulated enthalpies, which include the vibrations that these energies lack. r²SCAN+rVV10's mean errors, with their shares of the enthalpies' mean size, were 0.17 eV (5%) for 19 sublimations of halides, 0.10 eV (9%) for 13 gaseous dimers and adducts, 0.31 eV (33%) for 9 gas reactions that each exchange two to four F for Cl (half of it from InF₃ alone) and 0.33 eV (35%) for 4 reactions that form gaseous acetylacetonates. In the first two groups its values mostly lie above the enthalpies. On r²SCAN+rVV10's structures the four shares were 4, 8, 50 and 52% in HSE06-D3(BJ); 11, 10, 39 and 46% in rev-vdW-DF2; 43, 42, 41 and 53% in RPBE; 4, 5, 35 and 24% in ωB97M-V.", "Energies are electronic ones, extrapolated to no smearing, with no zero-point, thermal or entropy terms and no spin–orbit coupling. They hold for this slab and coverage, and the slab's size wasn't varied for this case."], "reacting_bonds": {"site_and_mechanism": "Si goes to a terminal F of the same Al atom", "bonds_to_form": ["Cl132–Al32", "Si129–F117"], "bonds_to_break": ["Si129–Cl132"], "bonds_free_to_break_or_stay": ["F117–Al32"]}, "outcome": "One saddle was found on the path. This path's largest rise is from the path's end to the products apart. Off this path, a larger rise is the leaving molecule's desorption (with any later settling of the surface), after the exchange, from the most strongly bound state that a separate search found.", "values": [{"quantity": "barrier", "definition": "The energy of the saddle less that of the path's start.", "eV": {"r²SCAN+rVV10": 0.31, "HSE06-D3(BJ)": 0.35, "rev-vdW-DF2": 0.39, "RPBE": 0.68, "ωB97M-V": 0.33}, "agreement": "The slab's 4 methods with dispersion span 0.08 eV, or 26% of r²SCAN+rVV10's value.", "zero_point_term_to_add_eV": {"r²SCAN+rVV10": 0.0}}, {"quantity": "saddle's energy from the gas", "definition": "The energy of the saddle less that of the reactants apart. It's negative where the saddle lies below the gas's level.", "eV": {"r²SCAN+rVV10": -0.48, "HSE06-D3(BJ)": -0.34, "rev-vdW-DF2": -0.18, "RPBE": 1.07, "ωB97M-V": -0.43}, "agreement": "The slab's 4 methods with dispersion agree on the sign, and span 0.30 eV, or 62% of r²SCAN+rVV10's value. RPBE, without dispersion, has the opposite sign to r²SCAN+rVV10.", "zero_point_term_to_add_eV": {"r²SCAN+rVV10": 0.03}}, {"quantity": "reverse barrier", "definition": "The energy of the saddle less that of the path's end.", "eV": {"r²SCAN+rVV10": 0.39, "HSE06-D3(BJ)": 0.43, "rev-vdW-DF2": 0.39, "RPBE": 0.6, "ωB97M-V": 0.42}, "agreement": "The slab's 4 methods with dispersion span 0.04 eV, or 10% of r²SCAN+rVV10's value.", "zero_point_term_to_add_eV": {"r²SCAN+rVV10": 0.0}}, {"quantity": "largest rise", "definition": "Each method's own largest rise from one state to a later one, between the reactants and the products, among the path's states that it calculated. In r²SCAN+rVV10 it's from the path's end to the products apart.", "eV": {"r²SCAN+rVV10": 0.6, "HSE06-D3(BJ)": 0.53, "rev-vdW-DF2": 0.39, "RPBE": 1.07, "ωB97M-V": 0.57}, "agreement": "The slab's 4 methods with dispersion span 0.21 eV, or 35% of r²SCAN+rVV10's value.", "zero_point_term_to_add_eV": {"r²SCAN+rVV10": -0.03}}, {"quantity": "adsorption energy", "definition": "The energy of the path's start less that of the reactants apart. It's negative where the gas binds, before it reacts. Only places near the reacting sites were searched.", "eV": {"r²SCAN+rVV10": -0.78, "HSE06-D3(BJ)": -0.69, "rev-vdW-DF2": -0.56, "RPBE": 0.39, "ωB97M-V": -0.76}, "agreement": "The slab's 4 methods with dispersion agree on the sign, and span 0.22 eV, or 28% of r²SCAN+rVV10's value. RPBE, without dispersion, has the opposite sign to r²SCAN+rVV10.", "zero_point_term_to_add_eV": {"r²SCAN+rVV10": 0.03}}, {"quantity": "reaction energy", "definition": "The energy of the products apart less that of the reactants apart. It's negative where the step releases energy. The surface after was relaxed from this path's end, and may not be in its lowest form.", "eV": {"r²SCAN+rVV10": -0.27, "HSE06-D3(BJ)": -0.25, "rev-vdW-DF2": -0.2, "RPBE": -0.09, "ωB97M-V": -0.28}, "agreement": "The slab's 4 methods with dispersion agree on the sign, and span 0.08 eV, or 30% of r²SCAN+rVV10's value. RPBE, without dispersion, has the same sign as r²SCAN+rVV10.", "zero_point_term_to_add_eV": {"r²SCAN+rVV10": 0.0}}, {"quantity": "reaction energy before anything leaves", "definition": "The energy of the path's end less that of the reactants apart.", "eV": {"r²SCAN+rVV10": -0.87, "HSE06-D3(BJ)": -0.78, "rev-vdW-DF2": -0.56, "RPBE": 0.47, "ωB97M-V": -0.85}, "agreement": "The slab's 4 methods with dispersion agree on the sign, and span 0.31 eV, or 36% of r²SCAN+rVV10's value. RPBE, without dispersion, has the opposite sign to r²SCAN+rVV10.", "zero_point_term_to_add_eV": {"r²SCAN+rVV10": 0.03}}, {"quantity": "desorption energy of what leaves", "definition": "The energy of the products apart less that of the path's end. It includes the surface's relaxation afterwards, and no barrier to it was searched for.", "eV": {"r²SCAN+rVV10": 0.6, "HSE06-D3(BJ)": 0.53, "rev-vdW-DF2": 0.36, "RPBE": -0.56, "ωB97M-V": 0.57}, "agreement": "The slab's 4 methods with dispersion agree on the sign, and span 0.24 eV, or 40% of r²SCAN+rVV10's value. RPBE, without dispersion, has the opposite sign to r²SCAN+rVV10.", "zero_point_term_to_add_eV": {"r²SCAN+rVV10": -0.03}}, {"quantity": "energy of the deepest bound state that a separate search found", "definition": "From the reactants apart. The potential proposed it, and DFT relaxed it. The way into it wasn't calculated. In it the exchange is done, and the molecule that is to leave is still adsorbed. It has the bonds Al27–F117 1.95, Al32–Cl132 2.11, F117–Si129 1.65, Si129–Cl130 1.99, Si129–Cl131 2.00 and Si129–Cl133 2.00 Å.", "eV": {"r²SCAN+rVV10": -1.24, "HSE06-D3(BJ)": -1.14, "rev-vdW-DF2": -0.95, "RPBE": -0.08, "ωB97M-V": -1.22}, "agreement": "The slab's 4 methods with dispersion agree on the sign, and span 0.29 eV, or 23% of r²SCAN+rVV10's value. RPBE, without dispersion, has the same sign as r²SCAN+rVV10."}, {"quantity": "rise from that state", "definition": "The energy of the leaving gas and the surface after the step, less that state's. It is the leaving molecule's desorption (with any later settling of the surface), after the exchange, from the most strongly bound state that a separate search found. It matters only if the molecule reaches that state. The other values count from the path's own states.", "eV": {"r²SCAN+rVV10": 0.97, "HSE06-D3(BJ)": 0.89, "rev-vdW-DF2": 0.75, "RPBE": -0.01, "ωB97M-V": 0.94}, "agreement": "The slab's 4 methods with dispersion span 0.22 eV, or 23% of r²SCAN+rVV10's value."}], "rate_constants": {"about": "log₁₀ of rates in s⁻¹ over one saddle at one site, by harmonic transition-state theory. Each takes its method's energies, and r²SCAN+rVV10's quantum vibrations of the atoms that the zero-point terms cover, with those under 50 cm⁻¹ raised to that. The spread is that of the methods with dispersion. It isn't the whole error, since tunnelling, other paths, anharmonic motion and the other atoms' entropy are left out. None is given where a barrier is too low for the theory, or from a molecule that the method binds by under 3kT. They haven't been checked against measurements, and aren't rates of growth or etching.", "tables": [{"of": "From the gas over the saddle. It's for a free site and an ideal gas at 1 Torr, and holds while adsorbed molecules mostly desorb again. None is given where they would mostly fill the site. The products lie above this saddle, so the whole step can be far slower.", "rates": [{"celsius": 150, "log10_per_second": {"r²SCAN+rVV10": null, "HSE06-D3(BJ)": 3.1, "rev-vdW-DF2": 1.1, "RPBE": -13.7, "ωB97M-V": 4.2}}, {"celsius": 250, "log10_per_second": {"r²SCAN+rVV10": 3.8, "HSE06-D3(BJ)": 2.5, "rev-vdW-DF2": 0.9, "RPBE": -11.1, "ωB97M-V": 3.4}, "spread_in_decades": 2.9}, {"celsius": 350, "log10_per_second": {"r²SCAN+rVV10": 3.2, "HSE06-D3(BJ)": 2.1, "rev-vdW-DF2": 0.8, "RPBE": -9.3, "ωB97M-V": 2.9}, "spread_in_decades": 2.4}]}, {"of": "From the path's start over the saddle. The molecule can desorb instead, so this doesn't rank gases by how readily they react. The products lie above this saddle, so the whole step can be far slower.", "rates": [{"celsius": 150, "log10_per_second": {"r²SCAN+rVV10": 8.3, "HSE06-D3(BJ)": 7.7, "rev-vdW-DF2": 7.3, "RPBE": null, "ωB97M-V": 8.0}, "spread_in_decades": 1.0}, {"celsius": 250, "log10_per_second": {"r²SCAN+rVV10": 9.0, "HSE06-D3(BJ)": 8.5, "rev-vdW-DF2": 8.2, "RPBE": null, "ωB97M-V": 8.7}, "spread_in_decades": 0.8}, {"celsius": 350, "log10_per_second": {"r²SCAN+rVV10": 9.4, "HSE06-D3(BJ)": 9.1, "rev-vdW-DF2": 8.8, "RPBE": null, "ωB97M-V": 9.2}, "spread_in_decades": 0.6}]}, {"of": "Backwards from the path's end over the saddle. The molecule can desorb instead, so this doesn't rank gases by how readily they react.", "rates": [{"celsius": 150, "log10_per_second": {"r²SCAN+rVV10": 7.3, "HSE06-D3(BJ)": 6.7, "rev-vdW-DF2": 7.3, "RPBE": null, "ωB97M-V": 6.9}, "spread_in_decades": 0.6}, {"celsius": 250, "log10_per_second": {"r²SCAN+rVV10": 8.1, "HSE06-D3(BJ)": 7.7, "rev-vdW-DF2": 8.2, "RPBE": null, "ωB97M-V": 7.9}, "spread_in_decades": 0.5}, {"celsius": 350, "log10_per_second": {"r²SCAN+rVV10": 8.7, "HSE06-D3(BJ)": 8.4, "rev-vdW-DF2": 8.8, "RPBE": null, "ωB97M-V": 8.5}, "spread_in_decades": 0.4}]}]}, "states": {"about": "All of these are r²SCAN+rVV10's, unless a key names another method. An atom's number is its place in the cell, and a bonded neighbour is any atom within about 1.3 times the sum of the covalent radii, which at a saddle can be a mere contact. Energies count from the surface before the step, with any arriving gas far away. An imaginary wavenumber is from DFT's curvature along a direction that the optimiser's model gave, so its size is a lower limit. A slab's gap and edges are those of the whole thin slab at its k-points, surface states and underside included, so they aren't the material's own. Where a molecule has no bound empty level, its LUMO is a state of its box. The dipole is the whole cell's, and is positive where its positive end is on top.", "in_order": [{"state": "the surface before the step", "is": "a minimum", "lengths_Å": {"F117–Al32": 1.64}, "bonded_neighbours_Å": {"Al32": "F117 1.64, F90 1.76, F87 1.79, F86 1.81, F102 1.83", "F117": "Al32 1.64"}, "bader_charges_e": {"Al32": 2.65, "F117": -0.86}, "gap_eV": {"r²SCAN+rVV10": 7.12, "HSE06-D3(BJ)": 8.54}, "band_edges_from_the_vacuum_eV": {"r²SCAN+rVV10": {"highest_filled": -10.54, "lowest_empty": -3.43}, "HSE06-D3(BJ)": {"highest_filled": -11.74, "lowest_empty": -3.2}}, "dipole_e_Å": 0.0}, {"state": "the arriving gas", "is": "a molecule of SiCl₄", "lengths_Å": {"Si129–Cl132": 2.02}, "bonded_neighbours_Å": {"Si129": "Cl133 2.02, Cl130 2.02, Cl131 2.02, Cl132 2.02", "Cl132": "Si129 2.02"}, "bader_charges_e": {"Si129": 3.03, "Cl132": -0.76}, "homo_lumo_gap_eV": {"r²SCAN+rVV10": 7.08, "HSE06-D3(BJ)": 7.89}}, {"state": "the path's start", "is": "a minimum", "energy_eV": -0.78, "lengths_Å": {"Cl132–Al32": 2.56, "Si129–F117": 3.04, "Si129–Cl132": 2.07, "F117–Al32": 1.68}, "bonded_neighbours_Å": {"Al32": "F117 1.68, F90 1.78, F86 1.80, F102 1.82, F87 1.84, Cl132 2.56", "F117": "Al32 1.68", "Si129": "Cl130 2.00, Cl131 2.00, Cl133 2.07, Cl132 2.07", "Cl132": "Si129 2.07, Al32 2.56"}, "bader_charges_e": {"Al32": 2.64, "F117": -0.88, "Si129": 3.02, "Cl132": -0.74, "sum over the atoms from the gas": 0.08}, "gap_eV": {"r²SCAN+rVV10": 6.45, "HSE06-D3(BJ)": 7.4}, "dipole_e_Å": 0.86, "other_bonds_since_the_reactants": "Al24–Cl133 formed"}, {"state": "the saddle", "is": "a saddle", "energy_eV": -0.48, "lengths_Å": {"Cl132–Al32": 2.23, "Si129–F117": 1.67, "Si129–Cl132": 2.52, "F117–Al32": 1.92}, "angles_deg": {"Si129–Cl132–Al32": 83, "F117–Al32–Cl132": 79, "Cl132–Si129–F117": 75, "Al32–F117–Si129": 122}, "imaginary_wavenumber_per_cm": 45, "bonded_neighbours_Å": {"Al32": "F87 1.77, F86 1.79, F90 1.81, F102 1.81, F117 1.92, Cl132 2.23", "F117": "Si129 1.67, Al32 1.92", "Si129": "F117 1.67, Cl131 2.01, Cl133 2.04, Cl130 2.12, Cl132 2.52", "Cl132": "Al32 2.23, Si129 2.52"}, "bader_charges_e": {"Al32": 2.63, "F117": -0.91, "Si129": 3.05, "Cl132": -0.73}, "gap_eV": {"r²SCAN+rVV10": 5.67, "HSE06-D3(BJ)": 6.62}, "dipole_e_Å": 0.68, "other_bonds_since_the_reactants": "Al25–Cl130 formed"}, {"state": "the path's end", "is": "a minimum", "energy_eV": -0.87, "lengths_Å": {"Cl132–Al32": 2.14, "Si129–F117": 1.64, "Si129–Cl132": 3.55, "F117–Al32": 2.02}, "bonded_neighbours_Å": {"Al32": "F87 1.79, F86 1.81, F102 1.82, F90 1.85, F117 2.02, Cl132 2.14", "F117": "Si129 1.64, Al32 2.02", "Si129": "F117 1.64, Cl133 1.98, Cl131 1.99, Cl130 2.04", "Cl132": "Al32 2.14"}, "bader_charges_e": {"Al32": 2.63, "F117": -0.9, "Si129": 3.12, "Cl132": -0.8}, "gap_eV": {"r²SCAN+rVV10": 5.39, "HSE06-D3(BJ)": 6.31}, "dipole_e_Å": 0.71, "other_bonds_since_the_reactants": "Al25–Cl130 formed"}, {"state": "the surface after the step", "is": "a minimum", "lengths_Å": {"Cl132–Al32": 2.1}, "bonded_neighbours_Å": {"Al32": "F90 1.76, F87 1.80, F86 1.81, F102 1.83, Cl132 2.10", "Cl132": "Al32 2.10"}, "bader_charges_e": {"Al32": 2.61, "Cl132": -0.8}, "gap_eV": {"r²SCAN+rVV10": 5.78, "HSE06-D3(BJ)": 6.7}, "band_edges_from_the_vacuum_eV": {"r²SCAN+rVV10": {"highest_filled": -9.14, "lowest_empty": -3.36}, "HSE06-D3(BJ)": {"highest_filled": -9.84, "lowest_empty": -3.13}}, "dipole_e_Å": 0.05}, {"state": "the leaving gas", "is": "a molecule of SiCl₃F", "lengths_Å": {"Si129–F117": 1.57}, "bonded_neighbours_Å": {"F117": "Si129 1.57", "Si129": "F117 1.57, Cl130 2.01, Cl133 2.01, Cl131 2.01"}, "bader_charges_e": {"F117": -0.86, "Si129": 3.14}, "homo_lumo_gap_eV": {"r²SCAN+rVV10": 7.46, "HSE06-D3(BJ)": 8.19}}]}, "structures": {"about": "Positions in Å of the reacting groups and the atoms that hold them, with the vacuum along +z. The minima and saddles are r²SCAN+rVV10's. The slab is periodic in its plane, so two bonded atoms may be printed a cell apart.", "the path's start": "Al24 3.87 2.77 14.44; Al25 6.22 8.74 14.37; Al32 2.25 5.91 14.43; F86 1.19 7.30 14.87; F87 0.79 5.20 13.57; F90 2.73 6.69 12.91; F102 3.06 4.34 14.01; F117 3.53 6.42 15.39; Si129 3.11 4.43 17.65; Cl130 3.55 6.10 18.67; Cl131 2.70 2.89 18.86; Cl132 1.39 4.74 16.54; Cl133 4.78 3.96 16.53", "the saddle": "Al24 3.88 2.78 14.40; Al25 6.32 8.78 14.45; Al32 2.09 5.83 14.46; F86 1.21 7.34 14.82; F87 0.72 5.17 13.55; F90 2.76 6.66 13.00; F102 3.14 4.41 14.04; F117 3.59 6.66 15.32; Si129 4.04 6.27 16.89; Cl130 5.53 7.78 16.75; Cl131 3.35 6.77 18.71; Cl132 1.83 5.11 16.55; Cl133 5.06 4.51 16.75", "the path's end": "Al24 4.11 2.91 14.48; Al25 6.34 8.84 14.39; Al32 2.05 5.73 14.54; F86 1.31 7.35 14.85; F87 0.73 5.29 13.42; F90 2.87 6.63 13.14; F102 3.10 4.35 14.00; F117 3.63 6.38 15.61; Si129 3.92 6.89 17.15; Cl130 5.61 8.01 16.90; Cl131 2.41 8.05 17.71; Cl132 1.21 4.79 16.26; Cl133 4.29 5.35 18.33", "the deeper bound state": "Al27 -1.51 11.69 14.44; Al32 2.24 5.82 14.36; F86 1.22 7.22 14.83; F87 0.75 5.13 13.62; F90 2.77 6.72 12.94; F102 3.06 4.32 13.72; F117 -2.39 10.75 15.91; Si129 -2.91 10.87 17.46; Cl130 -2.79 9.05 18.26; Cl131 -4.78 11.59 17.35; Cl132 3.55 5.96 16.01; Cl133 -1.68 12.18 18.33"}, "run_times": ["search for a molecule's low forms with the learned potential OrbMol-v2, 2 runs (5 atoms): 13 to 18 s each on 8 vCPUs (AMD EPYC).", "search for the step's paths with the learned potential PET-MAD and D3(BJ) (133 atoms): 5,348 s on 16 vCPUs (AMD EPYC).", "r²SCAN+rVV10 relaxation, with the learned potential PET-MAD choosing the steps, 11 runs (128 to 133 atoms): 40 to 385 s each on 16 vCPUs (AMD EPYC, Intel Xeon).", "r²SCAN+rVV10 single point, with a search for lower electronic states, 14 runs (128 to 133 atoms): 60 to 121 s each on 16 vCPUs (AMD EPYC, AMD EPYC 9755, Intel Xeon, Intel Xeon 6975P-C, Intel Xeon Platinum 8488C).", "r²SCAN+rVV10 relaxation of a molecule in the DFT code, with the learned potential PET-MAD choosing the steps, 3 runs (5 atoms): 16 to 61 s each on 8 vCPUs (AMD EPYC, Intel Xeon).", "r²SCAN+rVV10 single point of a molecule in the DFT code, with a search for lower electronic states, 5 runs (5 atoms): 22 to 46 s each on 8 vCPUs (AMD EPYC, Intel Xeon).", "r²SCAN+rVV10 search for saddles and their ends in the DFT code, with the learned potential PET-MAD choosing the steps (133 atoms): 1,472 s on 16 vCPUs (AMD EPYC).", "rev-vdW-DF2 single point of a molecule in the DFT code, with a search for lower electronic states, 4 runs (5 atoms): 15 to 26 s each on 8 vCPUs (AMD EPYC).", "RPBE single point of a molecule in the DFT code, with a search for lower electronic states, 4 runs (5 atoms): 8 to 12 s each on 8 vCPUs (AMD EPYC).", "HSE06-D3(BJ) single point of a molecule in the DFT code, with a search for lower electronic states, 4 runs (5 atoms): 16 to 29 s each on 8 vCPUs (AMD EPYC).", "ωB97M-V single point of a molecule in the DFT code, with a search for lower electronic states, 4 runs (5 atoms): 55 to 99 s each on 8 vCPUs (AMD EPYC).", "rev-vdW-DF2 single point, with a search for lower electronic states, 4 runs (128 to 133 atoms): 40 to 190 s each on 16 vCPUs (AMD EPYC, Intel Xeon).", "RPBE single point, with a search for lower electronic states, 4 runs (128 to 133 atoms): 21 to 78 s each on 16 vCPUs (AMD EPYC, Intel Xeon).", "HSE06-D3(BJ) single point, with a search for lower electronic states (128 atoms): 358 s on 16 vCPUs (AMD EPYC).", "ωB97M-V single point, with a search for lower electronic states (128 atoms): 562 s on 16 vCPUs (AMD EPYC).", "rev-vdW-DF2 single points on 4 structures in the DFT code, with a search for lower electronic states (133 atoms): 341 s on 16 vCPUs (Intel Xeon).", "RPBE single points on 4 structures in the DFT code, with a search for lower electronic states (133 atoms): 127 s on 16 vCPUs (AMD EPYC).", "HSE06-D3(BJ) single points on 4 structures in the DFT code, with a search for lower electronic states (133 atoms): 2,229 s on 16 vCPUs (Intel Xeon).", "ωB97M-V single points on 4 structures in the DFT code, with a search for lower electronic states (133 atoms): 2,538 s on 16 vCPUs (AMD EPYC).", "r²SCAN+rVV10 force constants by finite differences in the DFT code, 5 runs (128 to 133 atoms): 521 to 1,193 s each on 16 vCPUs (AMD EPYC, Intel Xeon).", "r²SCAN+rVV10 force constants by finite differences in the DFT code, 2 runs (5 atoms): 74 to 100 s each on 8 vCPUs (AMD EPYC).", "search for bound states with the learned potential PET-MAD and D3(BJ) (133 atoms): 254 s on 16 vCPUs (Intel Xeon).", "HSE06-D3(BJ) single point, with a search for lower electronic states (133 atoms): 18 s on one H100.", "ωB97M-V single point, with a search for lower electronic states (133 atoms): 29 s on one H100.", "HSE06-D3(BJ) single point, with a search for lower electronic states, 2 runs (128 atoms): 11 to 12 s each on one H200.", "ωB97M-V single point, with a search for lower electronic states, 2 runs (128 atoms): 24 to 25 s each on one H200.", "search for low forms with the learned potential PET-MAD and D3(BJ) (128 atoms): 925 s on 16 vCPUs (AMD EPYC).", "r²SCAN+rVV10 relaxation of a molecule in the DFT code, with the learned potential OrbMol-v2 choosing the steps, 2 runs (5 atoms): 16 to 17 s each on 16 vCPUs (AMD EPYC)."]}